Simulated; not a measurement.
{"formula": "PdTe", "space_group": "P6_3/mmc", "property": "phonon-limited electrical resistivity", "method": {"name": "Harmonic phonons and their coupling to the electrons by linear response in r²SCAN, without spin–orbit coupling, and then the Boltzmann equation, whose result our own script scales to the converged plasma energy", "program": "dft", "known_error": "In our tests it gave 0.35 to 1.6 times the measured resistivities of 37 compounds, and typically 0.85 times."}, "notes": ["The mesh of phonons stands for a supercell 11 Å wide. The electrons' smearing of 0.4 eV, with which the phonons were calculated, can hide a weak charge-density wave. For the sums over the Fermi surface, the phonons and their coupling were interpolated onto a much denser mesh.", "The resistivity that is given without an axis is the inverse of the conductivity's mean over directions, the mean free path is a mean too, and the plasma energy a root mean square.", "In our tests on 20 superconductors, λ in r²SCAN was typically 1.5 times the value inferred from experiment."], "caution": "Some of these results are doubtful; see the notes after them.", "values": {"resistivity_300K_microohm_cm": 28, "resistivity_by_axis_300K_microohm_cm": {"a": 34, "c": 22}, "resistivity_rise_300K_percent_per_K": 0.34, "resistivity_77K_microohm_cm": 6.0, "resistivity_of_8nm_wire_along_best_of_three_axes_300K_microohm_cm": 32, "current_weighted_mean_free_path_300K_nm": 4.6, "drude_lifetime_300K_fs": 5.3, "electronic_thermal_conductivity_by_wiedemann_franz_300K_W_per_m_K": 26, "plasma_energy_eV": 5.7, "plasma_energy_by_axis_eV": {"a": 5.1, "c": 6.7}, "root_mean_square_fermi_speed_1e6_m_per_s": 0.61, "states_of_both_spins_at_fermi_level_per_eV_per_atom": 0.73, "electron_phonon_coupling_lambda": 0.8, "transport_electron_phonon_coupling": 0.89, "phonon_energy_below_which_half_of_the_transport_coupling_lies_meV": 10, "phonon_energy_below_which_half_of_the_resistivity_at_77K_lies_meV": 9.0}, "measured": ["Measured: electron–phonon coupling constant 0.7 (polycrystal, by McMillan's formula, McMillan formula from Tc and a Debye temperature of 200 K).", "Measured: resistivity 61.7 μΩ cm (NiAs-type hexagonal, single crystal, 300 K, four-probe resistivity)."], "structure": {"cell": {"a": 4.183, "c": 5.739}, "sites": [["Pd", "2a", 0, 0, 0], ["Te", "2c", "1/3", "2/3", 0.25]], "relaxed_in": "r²SCAN", "starting_structure": "a measured one from the Crystallography Open Database"}, "ground_state": {"method": "r²SCAN", "program": "dft", "energy_above_hull_meV_per_atom": 23, "magnetic_order": "none"}, "notes_on_the_results": {"notes": ["The density of states is averaged over much less than 0.1 eV, and a mean over that range differs from it.", "In μΩ cm, the resistivity is 1207 times the transport coupling, λ_tr, over the square of the plasma energy in eV, times 0.99 for how fully 300 K excites the phonons, and times 0.88 for the rest: the current favours the states that scatter least, and the bands change within kT of the Fermi level. The rise with temperature and the value at 77 K are by Ziman's formula, which at 77 K lay 10 to 80% above the full Boltzmann equation in our tests.", "The wire is a square one along c, the best of three directions at right angles, whose walls scatter every electron diffusely. Wires in other directions may differ: in our two tests on cubic metals, they gave up to 7% more in NiAl, and about twice as much in ReO₃.", "The mean free path isn't scaled to the converged plasma energy, and its convergence with the mesh for the Fermi surface wasn't checked. With an eighth of the points on the mesh for the Fermi surface, the resistivity comes out 6% lower, and changes by up to 6% along single directions, and the wire's differs by 3%. That is usually mostly the coarser mesh's own error, and no error bar. The density of states on the mesh for the Fermi surface is 9% below the converged one, so λ is probably about as much too low. The figure that is given for the states at the Fermi level is the converged one, and not the mesh's. There were 2 runs, in which the phonons' mesh, the k-points and the Fermi surface's mesh stood for supercells of the following widths. At 11, 34 and 92 Å, the Fermi surface wasn't well resolved, and λ was 0.77. The run at 11, 34 and 138 Å gave this result. The phonons' own mesh wasn't refined. At q = (0.5, 0, 0) and q = (0.5, 0, 0.5) in the reciprocal axes of the cell that is given, where a distortion would double the primitive cell, the phonons are merely interpolated, so an instability there could be missed.", "The Fermi level lies on a narrow peak, where the density of states is 44% above its mean over about 0.2 eV either way. The smeared phonons don't feel that peak, and scattering would wash it out, so λ may be too high. Spin fluctuations are left out, and if they are strong here they would add to the resistivity.", "The remaining notes are on the crystal's structure and ground state.", "Learned potentials relaxed some other structures of this formula and put them higher, and DFT didn't calculate them, so one may still be lower."]}, "run_times": {"this_property": ["r²SCAN single point (4 atoms, 144 k-points): 5 s on 4 vCPUs (AMD EPYC).", "r²SCAN relaxation (4 atoms, 567 k-points, 5 steps): 6 s on 4 vCPUs (AMD EPYC).", "r²SCAN relaxation (4 atoms, 3,072 k-points, 3 steps): 8 s on 16 vCPUs (AMD EPYC).", "r²SCAN DFPT electron–phonon coupling with its ground state, Boltzmann resistivity and Eliashberg equations (4 atoms, 486 k-points, 18-point q-mesh, 9,216-point fine k- and q-mesh): 17 min on 16 vCPUs (AMD EPYC).", "r²SCAN DFPT electron–phonon coupling with its ground state, Boltzmann resistivity and Eliashberg equations (4 atoms, 486 k-points, 18-point q-mesh, 31,104-point fine k- and q-mesh): 18 min on 60 vCPUs (Intel Xeon).", "Together these used 23 vCPU-hours."]}}